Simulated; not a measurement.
{"property": "capture of carriers at a defect's level", "host": "monoclinic HfO₂", "formula": "HfO2", "space_group": "P2_1/c", "defect": "La on a site of Hf", "symbol": "La_Hf", "level": "(+1/0)", "series": ["Capture at the levels of La_Hf in monoclinic HfO₂", "Capture at the (+1/0) level of La_Hf in monoclinic HfO₂, alone and with a neighbouring defect", "Capture at the (+1/0) level of defects on a site of Hf in monoclinic HfO₂", "Capture at the (+1/0) level of La on a cation's site, in several hosts"], "method": "Every value is calculated by DFT, and not measured, in our plane-wave PAW DFT code. Each is under its method's name: the screened hybrid HSE06; DD-r²SCAN, which is r²SCAN with a share of 1/ε∞ = 0.22 of unscreened exact exchange; the middle-range hybrid HISS; or plain r²SCAN, whose gap is too narrow. The cell has 144 sites, on r²SCAN's lattice, with one mean-value k-point and smooth cutoffs centred on 510 eV (HSE06 and HISS) and 540 eV (DD-r²SCAN and r²SCAN). Each charge's start came from a search of many sites, shapes and spins in r²SCAN and HSE06, on an earlier build. HSE06 relaxed those starts. To find two states that a downhill path joins, one charge's structure is then given the other charge and relaxed. Each method relaxed both states at those spins, and followed each along the line through the minima, with closed shells kept unpolarised. Lower electronic states were searched for at both minima's structures, and not at the other points. The points take a looser SCF tolerance than the default, which moved a test's energy by under 0.2 meV. Where the carrier leaves its orbital on the defect, the difference of the two curves is extended as a straight line. Levels have Kumagai and Oba's correction (Phys. Rev. B 89, 195205), and count from that method's own band edges. The ions beyond the cell are added, as a second vibration that a point charge displaces, to the relaxation energies, Huang–Rhys factors, light, barriers and cross-sections. Cross-sections follow Alkauskas, Yan and Van de Walle (Phys. Rev. B 90, 075202), on each method's anharmonic curves. All take HSE06's electron–phonon coupling with the bands within 26 meV of the edge, uncorrected for the cell's charge, and a point charge's Sommerfeld factor at HSE06's harmonic mean mass. That analysis is by our own code. There is no spin–orbit coupling, dispersion term, vibrational entropy or narrowing of the gap by vibrations.", "lab_check": {"result": "This kind missed most of the marks that were set before it was compared with measurements. Only its levels passed. The figures are HSE06's, mostly for Si, Ge and GaN, and no gate oxide or silicon nitride was checked.", "levels": "Passed in HSE06 and DD-r²SCAN, and missed in the other two. 55 of 57 were found, and missed by 0.13 eV on average (10% of the gap), and by up to 0.67. DD-r²SCAN's missed by 0.13, HISS's by 0.18 and r²SCAN's by 0.28. Differences within a host missed by 0.14 eV, which is 90% of their mean size, though those over 0.2 eV had the right sign in 93% of pairs. The only three in oxides (Ga₂O₃ and ZnO) were all about 0.4 eV too shallow (34 to 71% of their depth). HSE06's gaps of GaN and AlN are 8% too narrow, and the other hybrids' 5 to 16% too wide. Oxides' gaps may be further off.", "relaxation_energies": "Missed. 20 were too large by 0.17 eV on average (53% of the measured mean), as an offset and not a factor, and the other hybrids' were larger still. In GaN about 0.07 eV of that comes from how the measured ones are defined. Changes within a host were good to 28%, and those over 0.1 eV had the right sign in 96% of pairs. Ten phonon energies were 37% too low, largely as they leave out the ions beyond the cell.", "light": "Missed. All 16 energies were too low, by 0.45 eV on average (17%; DD-r²SCAN's missed by 12% and HISS's by 11%) and by up to 1.3 in ZnO, though changes over 0.2 eV within a host all had the right sign. Ten widths in GaN were within 11% on average, but their order was unreliable.", "cross_sections": "Missed badly. 30 of 44 got a value. The 16 that release under three times their relaxation energy were off by a median factor of 10, and by up to 10⁵. The other 14 were off by a median factor of about 6,000, and by up to 10¹⁰ or more, nearly all too low, as were all 7 at attractive centres.", "barriers": "Missed. The cross-sections' own had a value for only 11, which missed by 0.02 eV on average, or as much as their size. Of the 16 classical barriers on the curves, 8 were under 0.1 eV, and the rest were 0.12 to 2.3 eV. So a high barrier or a small cross-section here doesn't show that the real capture is slow."}, "known_error": "A random sample, of 69 levels of 25 defects, was repeated in HSE06 in a cell about twice as large, at one k-point. In gaps over 2 eV the levels moved by 0.3% of the gap on average, the relaxation energies by 1.5% of their mean and the barriers by 5% of theirs. In narrower gaps those were 1.3%, 7% and 27%, the last mostly in a few cases. Cross-sections typically moved under twofold, but at worst by over 10⁵ (in Ge). By the later, fuller set of those repeats, about one in nine distances between the minima, and one in seven Huang–Rhys factors, moved by 10% or more. Searching 26 crossings in all coordinates changed their barriers by about 20% of their mean, and lowered 5 by over 0.1 eV. In a small cell, VASP's HSE06 repeated 172 sums of the two relaxation energies to 0.3% of their mean in the wider gaps, and to 0.5% in the narrower. In one more it ended in another electronic state, and was 55% higher. A barrier that rests on an extended curve is rough. Searching 61 defects again, with three times the random moves, found a lower state at 7 of their 183 stable charges (4%).", "definitions": "Q is the mass-weighted distance along the straight line from the higher charge's minimum (x = 0) to the lower's (x = 1). A charge's relaxation energy is its energy at the other's structure above its own minimum. Its phonon energy is from the cell's curvature along Q about that minimum, and its Huang–Rhys factor counts the phonons in its relaxation. A barrier on the curves is the least classical energy at which the two states meet, with the carrier at its band's edge. Tunnelling or a crossing off the line can make a real activation energy far lower, and a repulsive centre's field adds to it. Marcus's is (released − λ)²/4λ, for the mean relaxation energy λ, where the two are within twofold. A capture is inverted if it releases more than the final charge's relaxation energy. Light's energies are vertical ones, between the level and that band's edge. They're given where they lie in the gap and both charges keep the carrier on the defect, and don't show that it glows. A width is at half height, for a Gaussian. It takes one vibration along the line for all those in the cell, and so is narrower than they would give wherever soft and stiff ones both take part. A cross-section is for direct capture by many phonons alone, into one final structure, and is the coefficient over √(3kT/m), with the density-of-states mass. It leaves out capture through excited or hydrogen-like states, other vibrations, Auger capture and light, so a real one can be far larger. The carrier is taken to be in its band, though many oxides trap holes by themselves. A host's atom between the sites, with an empty site beside it, has sometimes just swung aside by about 1 Å, with its bonds whole. A small v is a vacancy.", "notes_with_values_in_HSE06_unless_they_name_another_method": ["In this host HSE06 traps a hole with no defect, about 0.11 eV from its band's edge. So a defect binds one only by as much as its level is deeper than that.", "Some of these results are doubtful; see the notes after them."], "band_gap_eV": {"HSE06": 5.72, "DD-r²SCAN": 6.58, "HISS": 6.58, "r²SCAN": 4.59}, "level_above_valence_band_eV": {"HSE06": 0.37, "DD-r²SCAN": 0.77, "HISS": 0.75}, "distance_between_the_minima_u½Å": {"HSE06": 2.97, "DD-r²SCAN": 2.9, "HISS": 2.95}, "longest_move_of_an_atom_Å": {"HSE06": 0.35, "DD-r²SCAN": 0.33, "HISS": 0.28}, "part_of_each_relaxation_energy_from_ions_beyond_the_cell_eV": 0.28, "states": [{"charge": 1, "net_spin_μB": 2, "structure_in_HSE06": "One La lies on a 7-fold site of Hf, with 7 O at 2.30 to 2.42 Å.", "relaxation_is_a_rough_one_from_an_extended_curve_in": "HSE06, DD-r²SCAN and HISS", "relaxation_energy_eV": {"HSE06": 1.13, "DD-r²SCAN": 1.04, "HISS": 1.27}, "phonon_energy_meV": {"HSE06": 30, "DD-r²SCAN": 32, "HISS": 32}, "Huang_Rhys_factor": {"HSE06": 31.0, "DD-r²SCAN": 27.0, "HISS": 34.0}}, {"charge": 0, "net_spin_μB": 1, "structure_in_HSE06": "One La lies on a 7-fold site of Hf, with 7 O at 2.23 to 2.44 Å.", "relaxation_energy_eV": {"HSE06": 1.48, "DD-r²SCAN": 1.48, "HISS": 1.46}, "phonon_energy_meV": {"HSE06": 32, "DD-r²SCAN": 33, "HISS": 33}, "Huang_Rhys_factor": {"HSE06": 41.0, "DD-r²SCAN": 40.0, "HISS": 39.0}}], "electron_capture": {"reaction": "La_Hf(+1) + e⁻ → La_Hf(0)", "centre": "attractive", "energy_released_eV": {"HSE06": 5.35, "DD-r²SCAN": 5.81, "HISS": 5.83}, "barrier_rests_on_an_extended_curve_in": "HSE06, DD-r²SCAN and HISS", "barrier_on_the_curves_eV": {"DD-r²SCAN": "over 2.5", "HISS": "over 2.5"}, "Marcus's_barrier_eV": {"HSE06": "over 2.5", "DD-r²SCAN": "over 2.5", "HISS": "over 2.5"}, "emitted_light_eV": {"HSE06": 3.88, "DD-r²SCAN": 4.33, "HISS": 4.37}, "its_width_at_0_K_eV": {"HSE06": 0.63, "DD-r²SCAN": 0.63, "HISS": 0.6}, "doubts_on_the_cross_section": "In HSE06 the capture releases over three times its relaxation energy, where one vibration gives far too little, and other routes usually take over. An attractive centre often captures much faster through its hydrogen-like states.", "direct_multiphonon_cross_section_at_300_K_cm²": {"HSE06": "under 1e-24", "DD-r²SCAN": "under 1e-24", "HISS": "under 1e-24"}, "in_HSE06": {"coupling_eV_per_u½Å": 0.015, "coupling_taken_at": "La_Hf(+1)", "Sommerfeld_factor_at_300_K": 10.0}}, "hole_capture": {"reaction": "La_Hf(0) + h⁺ → La_Hf(+1)", "centre": "neutral", "energy_released_eV": {"HSE06": 0.37, "DD-r²SCAN": 0.77, "HISS": 0.75}, "barrier_rests_on_an_extended_curve_in": "HSE06, DD-r²SCAN and HISS", "barrier_on_the_curves_eV": {"DD-r²SCAN": 0.02, "HISS": 0.06}, "Marcus's_barrier_eV": {"HSE06": 0.17, "DD-r²SCAN": 0.05, "HISS": 0.07}, "absorbed_light_that_frees_the_carrier_eV": {"HSE06": 1.84, "DD-r²SCAN": 2.25, "HISS": 2.2}, "doubts_on_the_cross_section": "A value over 1.4e-14 cm² passes what s-wave scattering allows at 300 K, so it only shows that the capture is very fast.", "direct_multiphonon_cross_section_at_300_K_cm²": {"HSE06": 6.6e-16, "DD-r²SCAN": 6e-14, "HISS": 1.2e-14}, "its_range_among_the_hybrids_in_decades": 2.0, "in_HSE06": {"coupling_eV_per_u½Å": 0.062, "coupling_taken_at": "La_Hf(+1)", "Sommerfeld_factor_at_300_K": 1.0, "coefficient_at_300_K_cm³_per_s": 4.4e-09, "cross_section_cm²": {"150 K": 1.1e-16, "450 K": 1.7e-15}, "its_activation_energy_near_300_K_eV": 0.07}}, "agreement_between_methods": {"the_level_lies": {"in the gap's lower half": "HSE06, DD-r²SCAN and HISS"}, "the_lower_barrier_on_the_curves_is": {"the hole's": "HSE06, DD-r²SCAN and HISS"}, "the_electron's_capture_is": {"inverted": "HSE06, DD-r²SCAN and HISS"}, "the_hole's_capture_is": {"not inverted": "HSE06, DD-r²SCAN and HISS"}, "range_of_λ_among_the_hybrids_as_percent_of_its_mean": 8}, "atoms_in_HSE06": {"orbital_that_takes_the_carrier": "By Löwdin's projections at x = 0.5 and one k-point, which can make like atoms differ, it has 38% on O3 (mostly p) and 31% on O10 (mostly p), and 8% on the half of the atoms that is furthest from the defect.", "bonds_and_near_distances_that_change_most_Å_from_+1_to_0": ["O3–O10 2.29 → 2.71", "Hf1–O3 2.228 → 2.075", "Hf4–O10 2.250 → 2.115", "O3–La1 2.340 → 2.233", "Hf2–O9 2.159 → 2.249", "O11–Hf2 2.172 → 2.253", "Hf3–O8 2.226 → 2.150"], "columns": "atom | place at x = 0, in Å from the defect's middle | move to x = 1, in Å | moments at x = 0 and 1, in μB | Bader charges likewise", "nearest_atoms": ["La1 | 0.00 0.00 0.00 | -0.01 0.01 0.00 | 0.07 0.04 | 2.20 2.19", "O1 | -0.90 1.51 -1.49 | -0.01 0.01 -0.01 | 0.00 0.00 | -1.39 -1.40", "O2 | 2.09 0.96 0.41 | 0.00 0.03 0.03 | 0.46 0.46 | -1.07 -1.07", "O3 | 0.99 -2.06 -0.50 | 0.10 0.26 -0.21 | 0.48 0.00 | -1.04 -1.34", "O4 | 0.68 -0.75 2.13 | 0.00 -0.01 0.00 | 0.01 0.01 | -1.34 -1.35", "O5 | -1.29 1.55 1.28 | -0.03 0.03 0.02 | 0.01 0.00 | -1.39 -1.40", "O6 | -1.26 -1.21 -1.67 | -0.04 0.01 -0.01 | 0.01 0.01 | -1.40 -1.40", "O7 | -1.74 -1.27 1.10 | -0.01 0.00 0.01 | 0.01 0.01 | -1.39 -1.40", "Hf1 | 0.31 -2.35 -2.60 | 0.02 0.06 0.02 | 0.00 0.00 | 2.77 2.77", "O8 | 1.44 -0.73 -3.15 | 0.04 -0.01 -0.11 | 0.01 0.00 | -1.37 -1.37", "Hf2 | 2.93 -2.72 -0.40 | -0.13 -0.02 0.00 | -0.01 0.00 | 2.75 2.75", "O9 | 3.84 -1.15 -1.57 | 0.02 0.00 -0.01 | 0.00 0.00 | -1.41 -1.41", "O10 | 1.56 -4.14 0.25 | 0.07 -0.11 0.06 | 0.40 0.00 | -1.11 -1.36", "Hf3 | 0.73 -0.10 -5.16 | 0.01 0.00 -0.01 | 0.00 0.00 | 2.77 2.77", "O11 | 3.90 -3.77 1.23 | 0.03 0.00 0.02 | 0.00 0.00 | -1.41 -1.41", "Hf4 | 2.33 -4.84 2.25 | 0.00 0.00 -0.02 | 0.01 0.00 | 2.77 2.77"]}, "curves_in_HSE06": {"columns": "x | Q in u½Å | the cell's energy in eV above its own minimum, of La_Hf(+1) | of La_Hf(0). Brackets mark a point that the curve leaves out, as one charge's electrons are changing their state there or before it, and a dash one that wasn't obtained.", "points": ["-1.42 | -4.21 | 2.626 | –", "-1.08 | -3.21 | 1.426 | –", "-0.74 | -2.21 | 0.625 | –", "-0.41 | -1.21 | 0.174 | (1.620)", "0.00 | 0.00 | 0.000 | 1.194", "0.25 | 0.74 | 0.056 | 0.654", "0.50 | 1.48 | 0.199 | 0.283", "0.75 | 2.23 | (0.361) | 0.069", "1.00 | 2.97 | (0.397) | 0.000", "1.35 | 4.02 | (0.523) | 0.131", "1.76 | 5.24 | (0.956) | 0.589", "2.19 | 6.49 | (1.730) | 1.396", "2.63 | 7.81 | (2.899) | 2.602"]}, "host_crystal": {"primitive_cell_Å": ["5.1136 0.0000 -0.0068", "0.0000 5.1816 0.0000", "-0.8647 0.0000 5.2237"], "supercell_matrix": [[-1, 2, -1], [1, 2, 1], [2, -1, -1]], "nearest_image_Å": 12.4, "means_over_directions_in_r²SCAN": {"optical_permittivity": 4.55, "static_permittivity": 17.6, "mean_longitudinal_optical_phonon_meV": 83}, "masses_of_one_band_and_valley_in_HSE06": {"electron": {"density_of_states": 1.6, "harmonic_mean": 1.3}, "hole": {"density_of_states": 3.1, "harmonic_mean": 2.7}}}, "notes_on_the_results": {"notes_with_values_in_HSE06_unless_they_name_another_method": ["The search for starts, in HSE06 or r²SCAN, met a state well under its own lowest La_Hf(+1), at this charge or another, in which the host had rearranged further or another defect had formed. That state wasn't taken as a start.", "In r²SCAN a carrier spread over the cell on relaxing, so there are no values.", "With no defect, this host traps two holes in HSE06 as an O–O bond, and this level is little deeper than that, if at all. "]}, "run_times": ["HSE06 relaxation and search for lower electronic states in our DFT code, 3 runs (144 atoms): 34 to 50 s each on one H200.", "HSE06 in our DFT code: both charges' relaxations, the points of both curves, and the searches for lower electronic states (144 atoms): 325 s on one H200.", "HSE06 relaxation of the perfect supercell, and band edges in the primitive cell, in our DFT code (144 atoms): 19 s on one H200.", "HSE06 electron–phonon couplings with the band edges in our DFT code (144 atoms): 109 s on one H200.", "DD-r²SCAN in our DFT code: both charges' relaxations, the points of both curves, and the searches for lower electronic states (144 atoms): 343 s on one H200.", "DD-r²SCAN relaxation of the perfect supercell, and band edges in the primitive cell, in our DFT code (144 atoms): 17 s on one H200.", "HISS in our DFT code: both charges' relaxations, the points of both curves, and the searches for lower electronic states (144 atoms): 399 s on one H200.", "HISS relaxation of the perfect supercell, and band edges in the primitive cell, in our DFT code (144 atoms): 49 s on one H200.", "r²SCAN in our DFT code: both charges' relaxations, the points of both curves, and the searches for lower electronic states (144 atoms): 704 s on 32 vCPUs (AMD EPYC).", "r²SCAN relaxation of the perfect supercell, and band edges in the primitive cell, in our DFT code (144 atoms): 20 s on 32 vCPUs (AMD EPYC)."]}